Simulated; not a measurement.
{"formula": "U3Pt3Sn4", "space_group": "I-43d", "property": "magnetic ground state among collinear orders", "method": {"name": "r²SCAN", "program": "dft", "known_error": "On compounds of Ce, Yb and the actinides in our tests, it told rightly whether a magnet has a net moment or is an antiferromagnet in 29 of 41, and gave moments to 30 of 43 that have no magnetic order. Its competing phases and elements may have used any of our builds. Put on one zero, their energies agreed within 0.13 meV per atom in nine of ten, but about one magnetic run in fifty ended in another state."}, "notes": ["The moments are spins alone, and a site's is that within a sphere whose radius is about 0.4 of its atom's shortest bond.", "The values with spin–orbit coupling rest on a further run, with no atom moved and the spins started along c. All the others leave it out. A small change in an actinide's spin doesn't show that the coupling matters little.", "A partly filled 5f shell has several states in r²SCAN, and a calculation can end in one that is up to 0.1 eV per atom above the lowest, with another gap and another ranking of the magnetic orders. In our tests, r²SCAN's volumes for metals with moments on uranium ran from 4% too small to 7% too large.", "The moments on uranium are the spins alone, without the orbital moment, which opposes the spin and is usually as large or larger. The real moments on uranium, and their order, may be quite different, and in many such metals they vanish.", "The fillings of the 5f orbitals in these states weren't compared, so some of the difference between them may not be a coupling of the spins.", "DFT can miss strong correlation in the 5f bands of uranium, so the real states at the Fermi level may be quite different.", "r²SCAN can give a metal moments that are too large, or that the real one lacks, and can choose the wrong order."], "caution": "Some of these results are doubtful; see the notes after them.", "structure": {"cell": {"a": 9.802}, "sites": [["U", "12a", 0.375, 0, 0.25], ["Pt", "12b", 0.875, 0, 0.25], ["Sn", "16c", 0.0848, 0.0848, 0.0848]], "relaxed_in": "r²SCAN", "starting_structure": "a calculated one from the Materials Project"}, "values": {"magnetic_order": "antiferromagnetic", "kind_of_order_is_decided_in_this_method": true, "net_moment_μB_per_formula_unit": 0.0, "site_moments_μB": {"U": [2.33, -2.33, 2.28, -2.28], "Pt": 0.0}, "with_spin_orbit": {"sizes_of_spin_moments_μB": {"U": 2.08}}, "without_it_on_the_same_k_points": {"sizes_of_spin_moments_μB": {"U": 2.31}}, "list_of_orders_from_another_structure_or_filling": [{"order": "spins opposed in half of the U–U pairs at 4.58 Å and all at 5.48 Å", "energy_meV_per_magnetic_atom": -162}, {"order": "spins opposed in 2/3 of the U–U pairs at 4.58 Å and half at 5.48 Å", "energy_meV_per_magnetic_atom": -158}, {"order": "spins opposed in half of the U–U pairs at 4.58 Å and 2/3 at 5.48 Å", "energy_meV_per_magnetic_atom": -157}, {"order": "the ground state's order (spins opposed in 2/3 of the U–U pairs at 4.58 Å and 1/3 at 5.48 Å)", "energy_meV_per_magnetic_atom": -143}, {"order": "parallel spins", "energy_meV_per_magnetic_atom": 0}]}, "ground_state": {"method": "r²SCAN", "program": "dft", "energy_above_hull_meV_per_atom": 16}, "notes_on_the_results": {"notes": ["By their coarse meshes of k-points, the list's energies can be several meV off.", "The runs in the list of orders had another structure, spin state or filling of the orbitals than the ground state, so their energies don't measure the coupling of its spins.", "Spins are opposed in 2/3 of the U–U pairs at 4.58 Å and in 1/3 at 5.48 Å. The spins form (100) layers 1.2 Å apart, two up and two down.", "This is the lowest state found from nine collinear starts. The list's distances and energies, per U, are from rougher runs with fewer k-points, on the structure to which parallel spins first relaxed. With the two compared states relaxed and with the full k-points, this state lies 68 meV per U below parallel spins. The order that is lowest in the list ends 7.1 meV per U above this one. The list leaves out further states, from −119 up.", "Parallel spins gain 103 meV per U in another structure, to which an opposed order led, and the comparison allows for that. Much of that gain may come from another filling of the f orbitals, and not from the atoms' moves.", "A distortion to a lower symmetry strains the crystal by up to 0.2% and shifts atoms by up to 0.02 Å, which is averaged out in the structure that is given."]}}